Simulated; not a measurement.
{"formula": "AgInAl4Te8", "space_group": "C2", "property": "surface energy and band edges", "of": {"face": "(0 0 1)", "terminations": ["Te, with AgAl at 0.08 Å beneath it as cut", "Te, with Al at 0.09 Å, Te at 0.20 Å, Te at 2.20 Å and InAl at 2.30 Å beneath it as cut"]}, "method": {"name": "r²SCAN+rVV10 on a slab, with HSE06 for the band edges that are marked so", "program": "dft", "known_error": "In our tests on ten faces, ionisation energies were on average 0.4 eV off in HSE06 and 0.8 in r²SCAN, and up to 1.1 and 1.7 too low (MgO), and seven faces' affinities 0.3 and 0.4 eV off on average, and up to 0.9 and 1.2; the surface energy is untested."}, "notes": ["The cut breaks 3.9 Al–Te (2.60 to 2.69 Å) and 1.9 Ag–Te (2.77 Å) bonds per nm², for the two new faces together.", "The slab's two sides differ, so its energy and stress are their means, and any pair of numbers is in the order of the terminations.", "The slab is bare and stoichiometric. A learned potential (PET-OMat) chose its cut and starting positions, from which r²SCAN+rVV10 relaxed it, with its middle held. A reconstruction may have been missed.", "The remaining notes are on the crystal's structure and ground state.", "r²SCAN+rVV10 puts Cu's and Ag's filled d levels too high, so such a compound's gap is typically 0.6 to 1.1 eV too narrow, and can close.", "With spin–orbit coupling a gap in r²SCAN+rVV10 is usually too narrow, so it needn't be nearer the real one than the gap without."], "values": {"mean_surface_energy_J_per_m2": 0.5, "ionisation_energy_eV": [5.91, 5.17], "electron_affinity_eV": [5.09, 4.35], "ionisation_energy_hse06_eV": [6.2, 5.41], "electron_affinity_hse06_eV": [4.97, 4.18], "mean_tensile_surface_stress_averaged_over_directions_N_per_m": 0.2, "outer_atoms_move_out_from_slab_middle_A": [{"Te": -0.02}, {"Te": 0.01}]}, "structure": {"cell": {"a": 8.695, "b": 11.82, "c": 8.694, "beta": 90.23}, "sites": [["Ag", "2a", 0, 0, 0], ["In", "2b", 0, 0.5066, 0.5], ["Al", "2a", 0, 0.5156, 0], ["Al", "2b", 0, 0.9905, 0.5], ["Al", "4c", 0.2397, 0.7537, 0.2458], ["Te", "4c", 0.007, 0.3678, 0.2355], ["Te", "4c", 0.0167, 0.8642, 0.7416], ["Te", "4c", 0.2315, 0.1399, 0.4889], ["Te", "4c", 0.2447, 0.6399, 0.9903]], "relaxed_in": "r²SCAN+rVV10", "starting_structure": "a calculated one from the Materials Project", "slab": {"atoms": 42, "thickness_A": 26.1, "surface_cell": {"a": 7.34, "b": 7.34, "gamma": 107.3}}}, "ground_state": {"method": "r²SCAN+rVV10", "program": "dft", "energy_above_hull_meV_per_atom": 0, "magnetic_order": "none"}, "notes_on_the_results": {"notes": ["The values leave out spin–orbit coupling, which takes the crystal's gap from 0.82 to 0.67 eV, and can move both band edges.", "Another cut of this face gives 0.56 J/m², as the mean of its two sides."]}, "run_times": {"this_property": ["The learned potential PET-OMat, first guess at the structure, which DFT may not use (14 atoms): 8 s on 4 vCPUs (AMD EPYC).", "The learned potential PET-OMat, screening and relaxations of candidate slabs, 3 runs (at most 128 atoms): from 1.8 min (1 face) to 7.9 min (17 faces) on 16 vCPUs (AMD EPYC), summing to 13 min.", "r²SCAN+rVV10 relaxation in a fixed cell, 9 runs (cell with vacuum): from 28 s (28 atoms, 9 k-points, 6 steps) to 9.3 min (84 atoms, 15 k-points, 6 steps) on 16 vCPUs (AMD EPYC), summing to 32 min.", "r²SCAN+rVV10 single point, 23 runs: from 12 s (14 atoms, 4×4×4 k-mesh) to 5.4 min (84 atoms, 28 k-points, cell with vacuum) on 16 vCPUs (AMD EPYC), summing to 36 min.", "r²SCAN+rVV10 single point with band energies, 4 runs (cell with vacuum): from 82 s (42 atoms, 16 k-points, bands at 20 k-points) to 8.6 min (84 atoms, 28 k-points, bands at 17 k-points) on 16 vCPUs (AMD EPYC), summing to 18 min.", "r²SCAN+rVV10 single point with band energies, 2 runs (14 atoms, 45 k-points, bands at 1 k-point): 20 to 27 s each on 4 vCPUs (AMD EPYC).", "HSE06 single point with band energies (14 atoms, 45 k-points, bands at 3 k-points): 44 s on 32 vCPUs (AMD EPYC).", "HSE06 single point (14 atoms, 45 k-points): 2.2 min on 32 vCPUs (AMD EPYC).", "HSE06 single point, 4 runs (cell with vacuum): from 2.0 min (28 atoms, 9 k-points) to 11 min (56 atoms, 6 k-points) on 16 vCPUs (AMD EPYC), summing to 24 min.", "Together these used 35 vCPU-hours.", "These runs were for 4 cuts of its faces together."]}}